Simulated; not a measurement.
{"formula": "BiCuTeO6", "space_group": "P2/c", "property": "lattice thermal conductivity", "of": {"temperature_K": 300}, "method": {"name": "harmonic phonons by finite displacements in r²SCAN", "program": "Our DFT code for the forces and phonopy 4.13 for the interpolation, with our own scripts for the force constants and sums", "known_error": "In our tests of r²SCAN, 11 of 136 crystals with a measured structure had an imaginary mode, and in 7 crystals whose lowest mode was at 20i to 73i cm⁻¹, VASP's lay within 9 cm⁻¹ of it."}, "notes": ["Wavevectors q are in the reciprocal axes of the conventional cell.", "The vibrations are calculated without spin–orbit coupling, which can shift them with such heavy atoms.", "The remaining notes are on the crystal's structure and ground state.", "r²SCAN binds monovalent Cu in oxides too weakly against divalent Cu and the metal, by about 0.1 eV for each Cu atom in our test against measurement. So it makes Cu₂O unstable against CuO and Cu, though the real one is stable.", "r²SCAN can choose the wrong magnetic order, or give one to a crystal that really has none."], "caution": "The crystal's structure or ground state is in some doubt; see the notes after the results.", "structure": {"cell": {"a": 5.671, "b": 9.587, "c": 10.22, "beta": 115.92}, "sites": [["Bi", "2e", 0, 0.1407, 0.25], ["Bi", "2f", 0.5, 0.6634, 0.25], ["Cu", "4g", 0.2638, 0.3102, 0.0416], ["Te", "2e", 0, 0.4631, 0.25], ["Te", "2f", 0.5, 0.9921, 0.25], ["O", "4g", 0.2069, 0.4671, 0.1424], ["O", "4g", 0.2177, 0.3139, 0.374], ["O", "4g", 0.2408, 0.3954, 0.8731], ["O", "4g", 0.2483, 0.1444, 0.1354], ["O", "4g", 0.2838, 0.1473, 0.6247], ["O", "4g", 0.2993, 0.0033, 0.3629]], "relaxed_in": "r²SCAN", "starting_structure": "a guess, made by putting other elements into a known structure and scaling its cell"}, "values": {"conductivity_W_per_m_K": null}, "ground_state": {"method": "r²SCAN", "program": "our DFT code", "energy_above_hull_meV_per_atom": 175, "magnetic_order": "antiferromagnetic"}, "notes_on_the_results": {"notes": ["No conductivity was calculated, since the Boltzmann equation needs every phonon to be real.", "There are imaginary modes at 5 of the 8 wavevectors that were calculated. The lowest calculated mode is 37i cm⁻¹ at q = (1/2, 1/2, 0). It has 54% of its kinetic energy on Bi, 28% on Cu and 15% on O. So the crystal would distort at 0 K, unless zero-point motion prevents it. Heat can make such a structure stable, which harmonic phonons can't show.", "The remaining notes are on the crystal's structure and ground state.", "The crystal's relaxation began in space group P-31c with 18 atoms in the primitive cell, and didn't keep that symmetry.", "The ground state's band edges weren't searched for again with spin–orbit coupling, so its gap with that may be too wide.", "Without a U, the gap in r²SCAN of a compound with moments on an open d shell can be several times too narrow."]}, "run_times": {"this_property": ["Our DFT code, r²SCAN single point, 146 runs (spin-polarised): from 4.0 min (72 atoms, 64 k-points) to 21 min (144 atoms, 32 k-points) on 16 vCPUs, summing to 24 h.", "Our DFT code, r²SCAN single point, 106 runs (144 atoms, 32 k-points, spin-polarised): 3.2 to 16 min each on 32 vCPUs, summing to 14 h.", "Our DFT code, PBEsol+U single point, 4 runs (72 atoms, spin-polarised): from 23 s (12 k-points) to 2.5 min (40 k-points) on 16 vCPUs (Intel Xeon), summing to 4.9 min.", "Our DFT code, PBEsol+U search for the lowest filling of the orbitals (72 atoms, 4 k-points, spin-polarised, light settings): 4.7 min on 16 vCPUs (Intel Xeon).", "Our DFT code, PBEsol+U relaxation (72 atoms, 3×3×3 k-mesh, spin-polarised, 9 steps): 94 s on 16 vCPUs (Intel Xeon).", "Our DFT code, PBEsol+U single point with band energies, 3 runs (72 atoms, 40 k-points, spin-polarised): from 70 s (bands at 20 k-points) to 4.5 min (bands at 74 k-points) on 16 vCPUs, summing to 8.6 min.", "Our DFT code, PBEsol+U DFPT permittivity and Born charges with their ground state (72 atoms, 40 k-points, further k-points of its own for the field's response, spin-polarised): 21 min on 16 vCPUs (Intel Xeon).", "phonopy, phonon spectrum and thermal properties from given force constants (36 atoms): 11 s on 4 vCPUs (AMD EPYC).", "phonopy, phonon density of states from given force constants (36 atoms): 4 s on 4 vCPUs (Intel Xeon).", "Together these used 836 vCPU-hours."]}}